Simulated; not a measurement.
{"formula": "TiNb4Al", "space_group": "P2_1/m", "property": "electric field gradients and quadrupole couplings", "method": {"name": "r²SCAN", "program": "dft", "known_error": "In our tests on 74 crystals, 83 quadrupole couplings of various elements lay typically 10% from the measured ones, and within 25% four times in five, though small ones can be far off."}, "notes": ["The gradients are for atoms at rest. Vzz is the tensor's principal value of largest size. A coupling is the size of eQVzz/h, for the isotope's tabulated quadrupole moment Q (Stone, IAEA, INDC(NDS)-0833, 2021). A site's number counts its element's sites in the structure's order."], "structure": {"cell": {"a": 5.575, "b": 4.628, "c": 8.598, "beta": 109.03}, "sites": [["Ti", "2e", 0.1238, 0.25, 0.2458], ["Nb", "2e", 0.2758, 0.25, 0.9233], ["Nb", "2e", 0.4792, 0.25, 0.5792], ["Nb", "2e", 0.7741, 0.25, 0.9116], ["Nb", "2e", 0.979, 0.25, 0.586], ["Al", "2e", 0.6292, 0.25, 0.2536]], "relaxed_in": "r²SCAN", "starting_structure": "a calculated one from the Alexandria database"}, "values": {"sites": {"Ti": {"Vzz_1e21_V_per_m2": 0.75, "asymmetry": 0.23, "isotope": "49Ti", "quadrupole_coupling_size_MHz": 4.46, "highest_NQR_line_MHz": 0.951}, "Nb1": {"Vzz_1e21_V_per_m2": 3.49, "asymmetry": 0.33, "isotope": "93Nb", "quadrupole_coupling_size_MHz": 27.0, "highest_NQR_line_MHz": 4.47}, "Nb2": {"Vzz_1e21_V_per_m2": 3.48, "asymmetry": 0.31, "isotope": "93Nb", "quadrupole_coupling_size_MHz": 26.9, "highest_NQR_line_MHz": 4.45}, "Nb3": {"Vzz_1e21_V_per_m2": -1.29, "asymmetry": 0.42, "isotope": "93Nb", "quadrupole_coupling_size_MHz": 10.0, "highest_NQR_line_MHz": 1.64}, "Nb4": {"Vzz_1e21_V_per_m2": -3.91, "asymmetry": 0.23, "isotope": "93Nb", "quadrupole_coupling_size_MHz": 30.2, "highest_NQR_line_MHz": 5.02}, "Al": {"Vzz_1e21_V_per_m2": -0.53, "asymmetry": 0.48, "Vzz_axis": "towards a neighbouring Ti", "isotope": "27Al", "quadrupole_coupling_size_MHz": 1.87, "highest_NQR_line_MHz": 0.54}}}, "ground_state": {"method": "r²SCAN", "program": "dft", "energy_above_hull_meV_per_atom": 84, "magnetic_order": "none"}, "notes_on_the_results": {"notes": ["By Löwdin's projections, Al's p orbital along the axis of Vzz holds 0.85 electrons, and the two across it 0.81 each on average. These counts move charge from anions to cations, so they compare only between sites with like neighbours, and to about 0.03 electron. In our tests an imbalance of under 0.2 electron followed the gradient poorly.", "At Ti, Nb1, Nb2, Nb3 and Nb4, a coarser mesh of k-points may change the gradient by up to a quarter, or by 0.04 × 10²¹ V/m² where it is small."]}, "run_times": {"this_property": ["r²SCAN single point with electric field gradients, 2 runs (12 atoms): 10 s (432 k-points) and 17 s (864 k-points) on 16 vCPUs (AMD EPYC).", "r²SCAN single point (12 atoms, 432 k-points): 14 s on 16 vCPUs (AMD EPYC).", "Together these used 11 vCPU-minutes."]}}